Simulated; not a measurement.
{"formula": "Sr2P2Se6", "space_group": "P2_1/c", "property": "band gap", "method": {"name": "HSE06, without phonons or spin–orbit coupling, but for the values that name the coupling", "program": "dft", "known_error": "In our tests on 150 semiconductors to which it gave 1 to 4 eV, HSE06 missed the measured gap by 0.3 eV on average, and was up to about 1 eV too narrow in ionic ones."}, "notes": ["Coordinates of k are in the reciprocal axes of the conventional cell."], "structure": {"cell": {"a": 6.984, "b": 7.794, "c": 11.883, "beta": 124.42}, "sites": [["Sr", "4e", 0.213, 0.1084, 0.2511], ["P", "4e", 0.1227, 0.6064, 0.0636], ["Se", "4e", 0.109, 0.1965, 0.9461], ["Se", "4e", 0.28, 0.6996, 0.959], ["Se", "4e", 0.3676, 0.0018, 0.7655]], "relaxed_in": "r²SCAN+rVV10", "starting_structure": "a measured one from the Crystallography Open Database"}, "values": {"band_gap_eV": 3.18, "gap_type": "direct", "valence_top_at": "zone-boundary point k = (0.5, 0, 0)", "conduction_bottom_at": "zone-boundary point k = (0.5, 0, 0)", "least_direct_gap_eV": 3.18, "band_gap_with_spin_orbit_eV": 3.16}, "ground_state": {"method": "r²SCAN+rVV10", "program": "dft", "energy_above_hull_meV_per_atom": 0, "band_gap_eV": 2.57, "magnetic_order": "none"}, "notes_on_the_results": {"notes": ["The gap with spin–orbit coupling is HSE06's, less the 0.02 eV that the coupling takes from the gap in r²SCAN on this structure."]}, "run_times": {"this_property": ["HSE06 single point with band energies (20 atoms, 24 k-points, bands at 4 k-points): 32 s on 32 vCPUs (AMD EPYC).", "r²SCAN single point (20 atoms, 24 k-points): 13 s on 4 vCPUs (AMD EPYC).", "r²SCAN single point (20 atoms, 72 k-points): 11 s on 16 vCPUs (AMD EPYC).", "r²SCAN single point with band energies, 3 runs (20 atoms, 24 k-points): from 7 s (bands at 15 k-points) to 18 s (bands at 55 k-points) on 16 vCPUs (AMD EPYC), summing to 38 s.", "r²SCAN+SOC single point with band energies (20 atoms, 24 k-points, with a search for the band edges over many further k-points): 74 s on 16 vCPUs (Intel Xeon).", "Together these used 51 vCPU-minutes.", "Of these, the runs added for a study of the band edges with spin–orbit coupling (methods run: r²SCAN, r²SCAN+SOC) used 34 vCPU-minutes.", "A calculation may also rest on runs that weren't added for it."]}}